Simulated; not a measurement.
{"formula": "C9H11BO4", "space_group": "P-1", "property": "spin–orbit splittings at the band edges", "method": {"name": "r²SCAN with spin–orbit coupling", "program": "dft", "known_error": "In our tests on 11 semiconductors with no atom heavier than tellurium, r²SCAN's split-off energies were typically 5% under the measured ones (in Carrier and Wei, arXiv:cond-mat/0403409), while its gaps are usually too narrow, and its spin splittings have had only one test against measurement (Sakano et al., arXiv:1205.3005)."}, "notes": ["The bands, and so the gap, were made self-consistent with spin–orbit coupling, with no atom moved.", "The crystal has an inversion, which with time reversal keeps every level twofold, so no band's spins are split.", "Coordinates of k are in the reciprocal axes of the conventional cell.", "The remaining notes are on the crystal's structure and ground state.", "In a crystal of molecules, the gap in r²SCAN+rVV10 was typically 35 to 45% narrower than by G₀W₀ in our tests."], "values": {"r²SCAN_gap_without_the_coupling_eV": 3.92, "r²SCAN_gap_with_the_coupling_eV": 3.92, "valence_top_at": "near k = (0.42, −0.25, 0.33)", "conduction_bottom_at": "zone-boundary point k = (0.5, 0, 0)", "valence_spin_splitting_meV": 0, "valence_spin_splitting_coefficient_α_eV_Å": 0, "conduction_spin_splitting_meV": 0, "conduction_spin_splitting_coefficient_α_eV_Å": 0}, "structure": {"cell": {"a": 5.415, "b": 8.449, "c": 10.132, "alpha": 111.26, "beta": 97.1, "gamma": 95.01}, "sites": [["C", "2i", 0.0488, 0.4747, 0.2922], ["C", "2i", 0.0795, 0.3643, 0.8471], ["C", "2i", 0.1328, 0.503, 0.8077], ["C", "2i", 0.1431, 0.7511, 0.2074], ["C", "2i", 0.2011, 0.7756, 0.7188], ["C", "2i", 0.2451, 0.3156, 0.9519], ["C", "2i", 0.2737, 0.5893, 0.3514], ["C", "2i", 0.3005, 0.167, 0.5217], ["C", "2i", 0.3206, 0.7275, 0.31], ["H", "2i", 0.1623, 0.0522, 0.4844], ["H", "2i", 0.1887, 0.8687, 0.6679], ["H", "2i", 0.2175, 0.8415, 0.8349], ["H", "2i", 0.2328, 0.0699, 0.0758], ["H", "2i", 0.2087, 0.2814, 0.5586], ["H", "2i", 0.3066, 0.5902, 0.8525], ["H", "2i", 0.288, 0.418, 0.0586], ["H", "2i", 0.3669, 0.7125, 0.6947], ["H", "2i", 0.4066, 0.5662, 0.429], ["H", "2i", 0.4205, 0.2789, 0.9143], ["H", "2i", 0.3972, 0.1656, 0.4332], ["B", "2i", 0.1263, 0.8775, 0.1299], ["O", "2i", 0.0238, 0.3447, 0.3391], ["O", "2i", 0.1058, 0.1689, 0.9622], ["O", "2i", 0.2932, 0.0099, 0.1375], ["O", "2i", 0.4697, 0.1559, 0.637]], "relaxed_in": "r²SCAN+rVV10", "starting_structure": "a measured one from the Crystallography Open Database"}, "ground_state": {"method": "r²SCAN+rVV10", "program": "dft", "energy_above_hull_meV_per_atom": 231, "magnetic_order": "none"}, "notes_on_the_results": {"notes": ["Without the coupling, neither edge is a threefold level that lies clear of the other bands, so no split-off energy is given.", "The remaining notes are on the crystal's structure and ground state.", "Its volume ends 8% smaller than in the measured structure from which it began. The calculation leaves out thermal and zero-point expansion."]}, "run_times": {"this_property": ["r²SCAN single point, 2 runs (50 atoms): 7 s (30 k-points) and 19 s (112 k-points) on 16 vCPUs (AMD EPYC).", "r²SCAN single point with band energies, 3 runs (50 atoms, 30 k-points): from 11 s (bands at 15 k-points) to 20 s (bands at 115 k-points) on 16 vCPUs (AMD EPYC), summing to 46 s.", "r²SCAN+SOC single point with band energies (50 atoms, 30 k-points, with a search for the band edges over many further k-points): 19 s on 16 vCPUs (AMD EPYC).", "Together these used 24 vCPU-minutes."]}}